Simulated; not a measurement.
{"material": "an amorphous solid of 20.0% Li₂O, 80.0% GeO₂ by moles", "nominal_atomic_percent": {"Ge": 26.67, "Li": 13.33, "O": 60.0}, "how_its_cells_were_made": "The learned potential PET-MAD-S 1.6 cooled 6 melts of about 100 atoms (starting temperature 3500 to 3900 K) at 95 to 110 K/ps, with its pressure corrected to DFT's, to 45% of their starting temperature, and then to 300 K in a few ps. VASP, in r²SCAN+rVV10 without spin, then relaxed each glass's atoms and volume at 0 K. Springs kept the hot anions from pairing. So fast a quench leaves more disorder than a real glass has, and the composition may really crystallise or unmix.", "cell": "Number 2 of 6. One cell's values scatter about the glass's.", "atoms_in_the_cell": {"Ge": 27, "Li": 14, "O": 61}, "structure": {"method": "A learned potential's quench, last relaxed in r²SCAN+rVV10 by our DFT code.", "cubic_cell_side_angstrom": 10.923, "positions_angstrom": {"Ge": [[0.29, 10.46, 7.29], [3.1, 2.84, 4.05], [10.06, 2.53, 0.69], [5.58, 0.2, 6.39], [9.92, 5.09, 2.69], [5.58, 9.77, 1.51], [4.01, 1.83, 8.46], [8.15, 3.46, 9.55], [8.66, 4.69, 5.22], [1.32, 2.47, 6.86], [4.55, 8.52, 7.91], [7.11, 8.45, 9.61], [4.42, 5.52, 3.42], [1.19, 8.67, 4.84], [1.55, 8.1, 0.43], [5.16, 3.58, 10.78], [9.63, 9.88, 3.35], [1.81, 6.4, 2.84], [8.81, 6.14, 8.04], [2.81, 5.14, 0.1], [8.12, 0.32, 8.17], [7.06, 1.63, 1.57], [6.67, 9.23, 4.3], [9.54, 7.74, 0.75], [6.26, 3.48, 3.95], [0.82, 5.05, 8.23], [2.45, 10.33, 9.62]], "Li": [[3.56, 10.65, 3.58], [2.08, 7.67, 7.47], [0.66, 4.76, 5.29], [3.14, 6.16, 5.89], [1.11, 0.68, 4.28], [9.51, 2.16, 3.75], [1.08, 0.62, 1.85], [6.69, 7.2, 1.47], [8.8, 8.01, 5.82], [1.74, 2.69, 10.2], [3.74, 1.44, 1.41], [5.61, 6.87, 5.94], [4.61, 7.23, 10.5], [10.82, 5.31, 10.73]], "O": [[8.22, 7.75, 8.28], [10.36, 8.68, 4.46], [2.39, 2.47, 8.26], [3.33, 3.33, 0.22], [2.7, 7.03, 10.6], [9.49, 10.42, 7.41], [7.91, 4.67, 8.29], [4.3, 1.33, 6.8], [8.12, 10.22, 4.17], [10.36, 5.98, 8.84], [2.49, 1.53, 3.15], [9.95, 3.6, 5.01], [6.95, 8.06, 5.5], [0.72, 0.93, 6.26], [0.38, 5.58, 3.6], [5.68, 7.58, 8.88], [1.15, 7.92, 2.12], [1.97, 9.81, 0.28], [0.13, 3.56, 7.54], [7.17, 0.77, 6.75], [9.74, 6.06, 1.23], [3.68, 0.64, 9.73], [9.71, 3.75, 10.35], [1.55, 5.36, 1.32], [2.02, 10.04, 4.34], [3.6, 6.72, 2.45], [9.19, 8.95, 1.92], [10.02, 3.4, 2.23], [2.08, 3.22, 5.48], [4.12, 10.55, 1.82], [5.49, 2.21, 1.04], [3.94, 7.65, 6.62], [2.99, 4.42, 3.3], [0.6, 1.74, 0.42], [5.4, 10.44, 4.79], [6.95, 10.83, 1.69], [1.57, 4.66, 9.76], [7.98, 7.51, 10.89], [7.4, 2.38, 3.15], [5.81, 4.69, 2.71], [4.83, 2.53, 4.36], [9.06, 6.07, 6.28], [8.47, 1.89, 8.83], [3.02, 8.94, 8.75], [0.9, 8.94, 6.66], [8.55, 1.64, 0.66], [2.0, 7.14, 4.56], [7.07, 3.97, 5.42], [1.64, 5.87, 7.0], [10.87, 8.03, 10.58], [8.5, 5.5, 3.63], [0.99, 10.89, 8.82], [4.73, 5.57, 5.07], [5.4, 10.01, 7.72], [7.54, 10.16, 9.43], [4.63, 5.34, 10.84], [5.76, 8.71, 0.12], [10.48, 0.43, 3.14], [6.08, 8.55, 2.78], [5.19, 2.91, 9.08], [6.96, 3.89, 10.75]]}}, "density": {"method": "The volume that VASP's r²SCAN+rVV10 gave after the learned potential's quench.", "known_error": "It was 4% from the measured density (root mean square) in 45 oxide glasses and dense films.", "g_per_cm3": 3.87}, "thermal_conductivity": {"method": "Calculated by the harmonic theory of Allen and Feldman, in r²SCAN+rVV10 without spin, by our plane-wave PAW DFT code. That relaxed the cell's atoms again at its volume, to 0.003 eV/Å, and found its force constants by perturbation theory, at 500 eV and Γ. They were interpolated to 4×4×4 wavevectors, with the long-ranged forces of the Born charges. A mode's diffusivity sums its couplings to the others by the heat flux, and we gave that sum's delta function a Gaussian's standard deviation of 1.1 meV, which is four spacings of the lower half of the modes. The modes have Bose–Einstein statistics, and the structure is frozen at every temperature. Anharmonicity, the long free paths of sound waves, any electrons' heat and a film's interfaces are left out.", "known_error": "It usually reads low, and it failed its check on films. For about 55 bulk oxide glasses at room temperature, it gave a median 0.8 of the measured value, and 0.65 to 1.1 for eight in ten. About a quarter of those were measured as diffusivities, which we multiplied by our own heat capacities. For 19 oxide and nitride films the median was 0.8 too, but that range was 0.5 to 1.6, and it predicted the changes between one laboratory's films no better than assuming none. In–Zn and In–Ga–Zn oxides read 0.45 to 0.75, and no oxide of Hf or Zr could be checked. Other temperatures are nearly unchecked, and the cold values can be much lower still, as Si₃N₄'s was at 100 K.", "at_300_k_w_per_m_k": 0.745, "along_x_y_and_z_at_300_k_w_per_m_k": [0.786, 0.721, 0.728], "by_temperature_w_per_m_k": {"100 K": 0.414, "150 K": 0.552, "200 K": 0.641, "250 K": 0.702, "300 K": 0.745, "400 K": 0.801, "500 K": 0.833, "600 K": 0.853}}, "dielectric_response": {"method": "Perturbation theory in r²SCAN+rVV10 by our DFT code, on a shifted 2×2×2 mesh, with the ions' part from the harmonic modes at Γ. One soft mode can dominate that part in a cell.", "known_error": "These weren't themselves checked against measurements. In 356 oxide cells both constants were a median 2% above those of a method in VASP, whose static constant erred by about 25% against measured oxides. That one was 1.6 to 1.8 times too high for five of nine films with much La or Zr, and only 0.4 to 0.6 of the four highest measured constants, those of Nb₂O₅, SrTa₂O₆, LaLuO₃ and a bismuth borate.", "electronic_dielectric_constant": 2.91, "static_dielectric_constant": 8.19, "mean_born_charges_e": {"Ge": 3.3, "Li": 1.09, "O": -1.71}}, "run_times": ["r²SCAN+rVV10 relaxation, perturbation theory with a field and Allen–Feldman sums in our DFT code (102 atoms): 709 s on 16 vCPUs (AMD EPYC)."]}